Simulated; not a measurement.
{"formula": "CaYb(CN2)Br2", "space_group": "Cm", "property": "spin–orbit splittings at the band edges", "method": {"name": "r²SCAN with spin–orbit coupling", "program": "dft", "known_error": "In our tests on 11 semiconductors with no atom heavier than tellurium, r²SCAN's split-off energies were typically 5% under the measured ones (in Carrier and Wei, arXiv:cond-mat/0403409), while its gaps are usually too narrow, and its spin splittings have had only one test against measurement (Sakano et al., arXiv:1205.3005)."}, "notes": ["The bands, and so the gap, were made self-consistent with spin–orbit coupling, with no atom moved.", "Coordinates of k are in the reciprocal axes of the conventional cell.", "The remaining notes are on the crystal's structure and ground state.", "r²SCAN binds trivalent Yb too weakly, by about 0.6 eV for each Yb atom beyond its usual error, and divalent YbCl₂ by 0.4, in our tests against measurement.", "r²SCAN puts ytterbium's filled 4f states too high, so the real gap may be much wider than r²SCAN's.", "With spin–orbit coupling a gap in r²SCAN is usually too narrow, so it needn't be nearer the real one than the gap without."], "caution": "Some of these results are doubtful; see the notes after them.", "values": {"r²SCAN_gap_without_the_coupling_eV": 1.11, "r²SCAN_gap_with_the_coupling_eV": 0.66, "valence_top_at": "near k = (0.96, 0.12, 0)", "conduction_bottom_at": "Γ", "valence_spin_splitting_meV": 15, "valence_spin_splitting_coefficient_α_eV_Å": 0.06, "conduction_spin_splitting_meV": 0, "conduction_spin_splitting_coefficient_α_eV_Å": "under 0.05"}, "structure": {"cell": {"a": 9.566, "b": 4.043, "c": 7.303, "beta": 97.69}, "sites": [["Ca", "2a", 0, 0, 0], ["Yb", "2a", 0.3706, 0, 0.5783], ["C", "2a", 0.6852, 0, 0.7886], ["N", "2a", 0.5671, 0, 0.8374], ["N", "2a", 0.8034, 0, 0.7393], ["Br", "2a", 0.0601, 0, 0.4415], ["Br", "2a", 0.3125, 0, 0.1415]], "relaxed_in": "r²SCAN", "starting_structure": "a calculated one from the Open Quantum Materials Database"}, "ground_state": {"method": "r²SCAN", "program": "dft", "energy_above_hull_meV_per_atom": 6, "magnetic_order": "none"}, "notes_on_the_results": {"notes": ["r²SCAN's gap with the coupling, 0.66 eV, is well under HSE06's, 3.08, which can make the spin splittings many times too large.", "Without the coupling, neither edge is a threefold level that lies clear of the other bands, so no split-off energy is given.", "Spins at the valence edge: the band's two branches lie 15 meV apart. The edge lies 0.196 Å⁻¹ from the zone-boundary point k = (1, 0, 0), where time reversal makes them meet, and 4.9 meV higher than the band there. Near that point they part by 2αk, with a linear coefficient α of 0.06 eV Å along [0 1 0], under 0.05 along [1 0 −2], and next to nothing at right angles to both. The spins mix Rashba's pattern with Dresselhaus's. Their component along any one axis makes up at most 88% of their squared length, with each direction of k weighted by its splitting squared. Rashba's pattern makes up 60% of the spins' squared length, with the same weights.", "Spins at the conduction edge: the band's two branches lie within 1 meV of each other. Near Γ they have no splitting that is linear in k, or one with a coefficient under 0.05 eV Å. The fit gives about 0.047, which is too small to be resolved here."]}, "run_times": {"this_property": ["r²SCAN+SOC single point with band energies (7 atoms, 72 k-points, with a search for the band edges over many further k-points): 33 s on 16 vCPUs (Intel Xeon)."]}}